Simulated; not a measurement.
{"title": "Selective deposition: the packing of a layer of Si(nPr)(OMe)₃ [trimethoxy(propyl)silane] on wurtzite CoO(0001) with 5.7 bridging OH per nm² (a model of cobalt's native oxide)", "series": [{"series": "Selective deposition: a layer of Si(nPr)(OMe)₃ [trimethoxy(propyl)silane] on each surface", "what_changes": "the surface"}, {"series": "Selective deposition: a layer of each inhibitor on wurtzite CoO(0001) with 5.7 bridging OH per nm² (a model of cobalt's native oxide)", "what_changes": "the inhibitor"}], "layer": "a layer of SiC₅H₁₃O₂ from Si(nPr)(OMe)₃, held by Si–O and O–Co bonds, in place of some of the face's H", "equation": "Si(nPr)(OMe)₃ + H* → SiC₅H₁₃O₂* + CH₄O", "notation": "A star marks what is bound to the surface.", "method": {"slab": "The slab was cut from the bulk crystal, with 3 bilayers, an OH across each pair of top Co, and H on half of its back's O, so that every Co is Co(II) with four bonds. The whole slab was relaxed, and its lowest bilayer then held. An anneal with a learned potential moved half of the OH to other pairs, which r²SCAN+rVV10 found lower. Its moments are opposed, in the lowest collinear order that a search found, and its lattice is kept hexagonal. For this record DFT relaxed all but the 40 held atoms of the slab's 120 (Co₄₈H₁₆O₅₆), in a periodic cell of 12.74 by 12.74 Å at 120° (1.40 nm²) that is 27.5 Å high.", "dft": "Plane-wave PAW DFT, with a cutoff of 540 eV (around which the plane waves fade out), the Γ point alone, Gaussian smearing of 0.01 eV and a dipole correction. Each gas is one molecule in a box, at the same cutoff. Structures were converged on r²SCAN+rVV10's own forces, nearly always to 0.04 eV/Å, and to 0.1 unless a doubt says otherwise, by our optimiser, in which a learned potential only chooses the next point. Each energy is then a single point with a search for lower electronic states, magnetic ones included. That search keeps the slab's magnetic order. The values in HSE06-D3(BJ), optB88-vdW and rev-vdW-DF2 are such single points on r²SCAN+rVV10's structures, and not those methods' own minima or saddles.", "form": "Its form is the product of a first reaction on the clean face: exchange of its OMe with the face's O–H. Our rule on r²SCAN+rVV10's rates picked it as the likeliest to last, of the forms that were calculated.", "search": "Molecules were added one at a time, from 405 starts in all, which the potential PET-MAD (PET-MAD-S 1.6, learned from r²SCAN without spin), with D3(BJ) added, relaxed and ranked. In that search each took the lowest site that was left, and the earlier ones kept theirs, though DFT may have preferred other sites at each coverage. The best were also annealed from 450 K with a second learned potential. At each listed coverage DFT took a few steps from the best few of each search, and relaxed the lowest. A lower packing may exist.", "lower_forms": "In r²SCAN+rVV10, the search for a molecule's loss from this layer found the cell with 4 molecules 0.21 eV lower. DFT relaxed each such form, in which molecules or protons have moved. The energies below are the lowest forms', but the structures, their other properties and the run times are the first search's."}, "known_errors": ["This method's transition states missed our check against measurements: r²SCAN+rVV10 put 18 of 19, mostly of small molecules on silicon and metals, lower against the gas than experiments do, and was off by 0.38 eV on average (76% of their mean size, or 3.7 decades in a rate at 250 °C), and rev-vdW-DF2 by 0.30 eV (59%). A second check judged r²SCAN+rVV10's mean errors by pass marks that we fixed beforehand. Its measurements are mostly of small molecules, and its desorptions mostly of weakly bound ones, near 200 K. The 55 free-energy barriers to desorption from metals were 22% off, mostly too high, which passes, but is no better than guessing one value for all (rev-vdW-DF2 was 30% off, mostly too low, and misses). Without Au and Ag r²SCAN+rVV10's error is 32%, which would miss. The 31 on bare oxides and graphite were 18% off, which passes (rev-vdW-DF2 was 29% off, and misses). The 20 prefactors of desorption were 1.5 decades off, mostly too high, which only just passes, but is no better than guessing one value for all. The 16 free-energy barriers to a first reaction on metals were 26% off, mostly too low, which misses (rev-vdW-DF2 was 26% off, mostly too low, and misses). The 14 free-energy barriers to a layer's decomposition on metals were 51% off, mostly too high, which misses, and is no better than guessing one value for all (rev-vdW-DF2 was 50% off, and misses). The worst was four times too high, in a perfect layer that left its fragments no free site, and 3 more layers gave no value. The 10 chances that a precursor reacts at a collision were 4.2 decades off, too high in 8, which misses, and is no better than guessing one value for all (rev-vdW-DF2 was 4.0 decades off, too high in 8, and misses). About half of those references are our estimates from the dose that saturates a face, whereas the calculation is for its best site. The 12 chances that H₂ or CH₄ reacts at a collision with a metal were 1.6 decades off, too high in 12, which passes (rev-vdW-DF2 was 1.0 decades off, too high in 10, and passes). The 43 full layers' densities were 27% off, which misses. On metals the outcome was right for 42 of 43 molecules that react on heating, and 18 of 27 that leave whole, which misses. Another 5 of its slowest cases hadn't ended. No rate was checked for a precursor of Mo, Ru or Hf, on a native oxide, or for any precursor on a layer.", "Of 30 random early layers that were searched again, twice as hard and from another seed, 28 (nine on conductors) were compared in r²SCAN+rVV10, as the other two had since been given another form. The full layer's count changed in 10 (36%), by one molecule in seven and by two in three, so its density is rough. At the same coverage the mean energy of adding moved by 0.05 eV on average (4% of its mean size), either way. The first molecule's moved by over 0.1 eV in five, and by 0.69 eV (32%) at most.", "A real native oxide is disordered, has the metal beneath it, and is closer to Co(OH)₂ and rock-salt CoO, whose Co has six bonds. Wurtzite stands in for those because a rock-salt slab had several orbital states within about 0.1 eV, between which repeated runs differed. No Hubbard U is applied to Co.", "Every molecule takes one form, that of the first on the clean face, and counts only if it lies about as close to the face as that. Later reactions, such as further bonds to the face or cross-links, are left out, as are the barriers to adding each molecule. The cell holds a whole number of molecules, so the density comes in steps of 0.71 per nm². A real layer has disorder and gaps that so small a cell can't show.", "Energies are electronic ones, extrapolated to no smearing, with no zero-point, thermal or entropy terms and no spin–orbit coupling. They hold for this slab and coverage, and the slab's size wasn't varied for this case.", "These are calculated steps on ideal slabs, and no forecast of whether or where a film grows, even where the methods agree. A rule that we built on such steps called 22 of 50 published cases of selective deposition rightly (44%), where always saying “no selectivity” gets 25.", "On the cobalt oxide, rev-vdW-DF2 and optB88-vdW nearly close the slab's gap (to 0.1 and 0.2 eV, against 0.9 in r²SCAN+rVV10 and 2.6 in HSE06-D3(BJ)), so their values there deserve less trust. For two layers' loss by heat they put the products 0.4 to 1.1 eV (18 to 36%) below r²SCAN+rVV10's, where HSE06-D3(BJ) put them 0.3 eV above."], "doubts": ["Some of these results are doubtful; see the notes after them."], "coverages": {"about": "An energy of adding is the equation's, for each molecule that was added since the row before, and is negative where that is favourable. Heights are those of each molecule's top atom above the clean face's four highest heavy atoms. The hidden share and the widest opening (a circle's diameter) are of the molecules' van der Waals spheres, seen from straight above. The spacing is the mean distance to the nearest molecule's foot. Charges are Bader's, for each molecule's largest fragment. All but the energies are r²SCAN+rVV10's.", "in_order": [{"molecules": 0, "per_nm2": 0.0, "protons_on_the_face": {"O–H": 8}, "dipole_e_Å": -0.71, "cell's_moment_muB": 0.0, "levels_from_the_vacuum_eV": {"highest_filled": -4.2, "lowest_empty": -3.26}}, {"molecules": 1, "per_nm2": 0.7, "energy_of_adding_eV": {"r²SCAN+rVV10": -0.99, "rev-vdW-DF2": -0.78, "optB88-vdW": -1.0, "HSE06-D3(BJ)": -1.06}, "bonds_to_the_face": {"Si–O": {"for_each_molecule": 1.0, "mean_Å": 1.58}, "O–Co": {"for_each_molecule": 1.0, "mean_Å": 2.04}}, "heights_Å": [3.5], "spacing_Å": 12.7, "hidden_share": 0.35, "widest_opening_Å": 7.2, "charge_e": 0.81, "protons_on_the_face": {"O–H": 7}, "dipole_e_Å": -0.75, "cell's_moment_muB": 0.0, "levels_from_the_vacuum_eV": {"highest_filled": -4.24, "lowest_empty": -3.29}}, {"molecules": 2, "per_nm2": 1.4, "bonds_to_the_face": {"Si–O": {"for_each_molecule": 1.0, "mean_Å": 1.59}, "O–Co": {"for_each_molecule": 1.0, "mean_Å": 2.05}}, "heights_Å": [3.5, 3.5], "spacing_Å": 6.3, "hidden_share": 0.69, "widest_opening_Å": 3.2, "charge_e": 0.82, "protons_on_the_face": {"O–H": 6}, "dipole_e_Å": -0.83, "cell's_moment_muB": 0.0, "levels_from_the_vacuum_eV": {"highest_filled": -4.33, "lowest_empty": -3.39}}, {"molecules": 3, "per_nm2": 2.1, "bonds_to_the_face": {"Si–O": {"for_each_molecule": 1.0, "mean_Å": 1.58}, "O–Co": {"for_each_molecule": 1.0, "mean_Å": 2.05}}, "hydrogen_bonds": {"the face's O–H to its O": {"for_each_molecule": 0.3, "mean_Å": 1.94}}, "heights_Å": [3.6, 5.4, 5.5], "spacing_Å": 6.0, "hidden_share": 0.87, "widest_opening_Å": 2.8, "charge_e": 0.82, "protons_on_the_face": {"O–H": 5}, "dipole_e_Å": -0.52, "cell's_moment_muB": 0.0, "levels_from_the_vacuum_eV": {"highest_filled": -3.93, "lowest_empty": -2.96}}, {"molecules": 4, "per_nm2": 2.8, "is": "the full layer", "energy_of_adding": "In r²SCAN+rVV10 it's -0.89 eV between the first search's packings, and -1.09 between the lowest forms found. What lowered one of the two cells may lower the other too, so it probably lies between those.", "bonds_to_the_face": {"Si–O": {"for_each_molecule": 1.0, "mean_Å": 1.58}, "O–Co": {"for_each_molecule": 1.0, "mean_Å": 2.07}}, "hydrogen_bonds": {"the face's O–H to its O": {"for_each_molecule": 0.8, "mean_Å": 1.89}}, "heights_Å": [5.0, 5.7, 6.0, 6.2], "spacing_Å": 5.9, "hidden_share": 0.98, "widest_opening_Å": 0.7, "charge_e": 0.82, "protons_on_the_face": {"O–H": 4}, "dipole_e_Å": -0.15, "cell's_moment_muB": 0.0, "levels_from_the_vacuum_eV": {"highest_filled": -3.48, "lowest_empty": -2.47}}, {"molecules": 5, "per_nm2": 3.6, "is": "one more than the full layer", "energy_of_adding": "In r²SCAN+rVV10 it's +1.39 eV between the first search's packings, and +1.60 between the lowest forms found. What lowered one of the two cells may lower the other too, so it probably lies between those.", "bonds_to_the_face": {"Si–O": {"for_each_molecule": 1.0, "mean_Å": 1.59}, "O–Co": {"for_each_molecule": 1.0, "mean_Å": 2.05}}, "hydrogen_bonds": {"the face's O–H to its O": {"for_each_molecule": 0.2, "mean_Å": 1.88}}, "heights_Å": [5.7, 5.9, 6.0, 6.0, 7.0], "spacing_Å": 4.2, "hidden_share": 1.0, "widest_opening_Å": 0.2, "charge_e": 0.82, "protons_on_the_face": {"O–H": 3}, "dipole_e_Å": -0.35, "cell's_moment_muB": 0.0, "levels_from_the_vacuum_eV": {"highest_filled": -3.67, "lowest_empty": -2.73}}]}, "full_layer": {"criterion": "By our own criterion the layer is full once further molecules would each gain over 1.0 eV less than the first, on average. That is, roughly and within bounds of our own, how much more weakly a molecule could bind and still be taken up and stay at 200 °C.", "molecules": 4, "per_nm2": 2.8, "count_by_each_method_among_the_listed_coverages": {"r²SCAN+rVV10": 4, "rev-vdW-DF2": 4, "optB88-vdW": 4, "HSE06-D3(BJ)": 4}}, "values": [{"quantity": "the energy of adding the first molecule", "eV": {"r²SCAN+rVV10": -0.99, "rev-vdW-DF2": -0.78, "optB88-vdW": -1.0, "HSE06-D3(BJ)": -1.06}, "agreement": "The slab's 4 methods with dispersion agree on the sign, and span 0.28 eV, or 28% of r²SCAN+rVV10's value."}, {"quantity": "the mean energy of adding a molecule, up to the full layer", "eV": {"r²SCAN+rVV10": -1.05, "rev-vdW-DF2": -0.84, "optB88-vdW": -1.12, "HSE06-D3(BJ)": -1.1}, "agreement": "The slab's 4 methods with dispersion agree on the sign, and span 0.28 eV, or 27% of r²SCAN+rVV10's value."}], "structure": {"about": "The full layer as r²SCAN+rVV10 relaxed it, in Å, without the hydrogens on carbon. The vacuum lies along +z.", "cell_in_the_plane": [[12.74, 0.0], [-6.37, 11.03]], "molecules": ["Si 6.42 4.64 15.78; C 6.80 2.45 19.39; C 7.22 3.38 18.27; C 6.27 3.30 17.06; C 5.79 6.51 17.74; O 6.34 6.11 16.51; C 3.79 4.56 15.45; O 5.05 4.43 14.80", "Si -3.68 11.04 15.57; C -2.34 9.76 19.42; C -3.33 10.29 18.39; C -2.74 10.26 16.97; C -5.79 12.06 16.80; O -4.52 12.33 16.19; C -5.45 8.94 15.52; O -4.87 10.08 14.87", "Si -0.83 5.90 15.82; C 1.84 4.09 18.61; C 1.23 4.51 17.28; C -0.08 5.27 17.41; C -3.18 6.47 17.01; O -2.01 6.93 16.34; C -2.05 3.46 15.58; O -1.58 4.66 14.95", "Si 3.12 10.19 15.73; C 4.05 12.40 19.17; C 3.89 11.20 18.24; C 2.88 11.42 17.11; C 2.47 7.95 17.08; O 3.47 8.71 16.42; C 0.40 10.11 15.53; O 1.67 9.94 14.88"], "atoms_of_the_face_that_they_are_bonded_to": "Co -1.66 4.68 12.87; Co -4.88 10.16 12.81; Co 4.88 4.43 12.75; Co 1.59 9.93 12.81; O 0.14 6.67 14.83; O 3.62 0.53 14.38; O 7.68 4.59 14.83; O 4.28 10.57 14.74"}, "notes_on_the_results": {"doubts": ["The layer with a hole lies 0.6 eV above the best packing of as many molecules, and one of its face's atoms is 1.6 Å from its place on the clean face. So the hole may be more reactive than a site that was never filled."]}, "run_times": ["search for a layer's packing with the learned potential PET-MAD and D3(BJ), 5 runs (141 to 225 atoms): 552 to 913 s each on 32 vCPUs (AMD EPYC).", "r²SCAN+rVV10 relaxation, with the learned potential PET-MAD, given Zn for Co, choosing the steps, 3 runs (120 to 180 atoms): 350 to 1,954 s each on 16 vCPUs (AMD EPYC, Intel Xeon).", "r²SCAN+rVV10 single point, with a search for lower electronic states, 8 runs (120 to 220 atoms): 354 to 1,305 s each on 16 vCPUs (AMD EPYC, Intel Xeon).", "anneals by molecular dynamics, and relaxations with a learned potential, and not DFT, 5 runs (140 to 220 atoms): 60 to 96 s each on one shared H100.", "r²SCAN+rVV10 start of a relaxation, with the learned potential PET-MAD, given Zn for Co, choosing the steps, 25 runs (140 to 220 atoms): 332 to 1,436 s each on 16 vCPUs (AMD EPYC, Intel Xeon).", "r²SCAN+rVV10 relaxation of a molecule in the DFT code, with the learned potential PET-MAD choosing the steps, 2 runs (6 to 26 atoms): 12 to 137 s each on 8 vCPUs (AMD EPYC, Intel Xeon).", "r²SCAN+rVV10 single point of a molecule in the DFT code, with a search for lower electronic states, 2 runs (6 to 26 atoms): 17 to 79 s each on 8 vCPUs (AMD EPYC).", "search for a layer's weakest molecule with the learned potential PET-MAD and D3(BJ) (204 atoms): 60 s on 16 vCPUs (Intel Xeon).", "rev-vdW-DF2 single point, with a search for lower electronic states, 7 runs (120 to 220 atoms): 156 to 540 s each on 16 vCPUs (AMD EPYC, Intel Xeon).", "optB88-vdW single point, with a search for lower electronic states, 7 runs (120 to 220 atoms): 143 to 382 s each on 16 vCPUs (AMD EPYC, Intel Xeon).", "HSE06-D3(BJ) single point, with a search for lower electronic states (120 atoms): 35 s on one H200.", "HSE06-D3(BJ) single point, with a search for lower electronic states, 6 runs (140 to 220 atoms): 2,009 to 4,088 s each on 16 vCPUs (AMD EPYC, Intel Xeon).", "rev-vdW-DF2 single point of a molecule in the DFT code, with a search for lower electronic states, 2 runs (6 to 26 atoms): 16 to 47 s each on 8 vCPUs (AMD EPYC).", "optB88-vdW single point of a molecule in the DFT code, with a search for lower electronic states, 2 runs (6 to 26 atoms): 15 to 48 s each on 8 vCPUs (AMD EPYC, Intel Xeon).", "HSE06-D3(BJ) single point of a molecule in the DFT code, with a search for lower electronic states (26 atoms): 10 s on one H200.", "HSE06-D3(BJ) single point of a molecule in the DFT code, with a search for lower electronic states (6 atoms): 17 s on 8 vCPUs (AMD EPYC)."]}